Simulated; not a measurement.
{"formula": "La2Ga2Te", "space_group": "R-3m", "property": "optical response and colour of a metal", "method": {"name": "r²SCAN+rVV10", "program": "dft", "known_error": "In our tests on 21 metals, its reflectance near 633 nm missed the measured one by 4 percentage points in the median, but by 19 to 28 in copper, TiN and AuAl₂, and in an earlier test by 38 in VN."}, "notes": ["The spectrum is that of independent particles, without local fields or spin–orbit coupling. The free electrons' damping isn't calculated, but taken as 0.1 eV. The transitions between bands are smeared by 0.1 eV, and their lifetimes, which would smooth peaks and dips, are left out.", "A reflectance is a flat surface's at normal incidence, and the colour is that of its mirror reflection in daylight. They and ε are means over polarisations. The film is free-standing and has that mean ε, and the sunlight is AM1.5G. The sphere is far smaller than the wavelength, and a value for a range is a mean over photon energy.", "r²SCAN+rVV10 misplaces the f levels of La, so the transitions from or to them are unreliable.", "The lowest plasmon is taken as the first energy at which ε₁ rises through zero with an ε₂ under 2, or under 5 if that zero is sharp. The strongest peak of energy loss can lie far higher. Over 8 eV ε₁ often grazes zero, so the plasmon can be many eV wide, and another zero could have counted. Its energy hasn't been tested against measurement."], "values": {"unscreened_plasma_energy_of_free_electrons_eV": 2.19, "least_unscreened_plasma_energy_over_polarisations_eV": 2.06, "polarisation_of_plasmon_and_onset": "along c", "lowest_plasmon_eV": 13.74, "interband_onset_eV": null, "reflectance_percent": {"450 nm": 39, "550 nm": 45, "633 nm": 50, "650 nm": 49}, "permittivity_at_633_nm": {"ε1": 6.2, "ε2": 22}, "interband_ε2": {"0.5 eV": 18, "0.75 eV": 16, "1 eV": 11, "1.25 eV": 16, "1.5 eV": 16, "2 eV": 22, "3 eV": 9.7, "5 eV": 10}, "colour_CIELAB": {"L*": 73, "a*": 4, "b*": 8, "C*": 9}, "sunlight_absorbed_by_an_opaque_piece_percent": 55, "daylight_through_a_10_nm_film_percent": 31, "width_of_hyperbolic_range_eV": 0.0, "absorption_of_a_small_sphere_in_water_um2_per_um3": {"400 to 700 nm": 16, "700 to 1350 nm": 4.7}, "mean_interband_ε2_from_800_to_2500_nm": 15}, "structure": {"cell": {"a": 4.347, "c": 25.372}, "sites": [["La", "6c", 0, 0, 0.4149], ["Ga", "6c", 0, 0, 0.1776], ["Te", "3a", 0, 0, 0]], "relaxed_in": "r²SCAN+rVV10", "starting_structure": "a guess, made by putting other elements into another crystal's structure, and relaxing or resizing it with learned potentials"}, "ground_state": {"method": "r²SCAN+rVV10", "program": "dft", "energy_above_hull_meV_per_atom": 0, "magnetic_order": "none"}, "notes_on_the_results": {"notes": ["The free electrons' plasma energy is 2.19 eV (2.1 across c and 2.4 along c). The plasmon is given for light polarised along c, where the crystal conducts best. That polarisation's ε₁ first rises through zero at 0.72 eV, but with an ε₂ of 17 that is too damped to count as a plasmon. The lowest zero that is sharp, or has little loss, is the plasmon at 13.74 eV.", "Up to 8 eV, the mean ε₂ of the transitions between bands has local peaks of 21 at 1.9 eV and 12 at 4.3 eV. For light polarised along c, the ε₂ of the transitions between bands is already over 1 at 0.3 eV, the lowest energy that is looked at, so no onset is given. A clear window, in which it stays under 1 just above the plasmon, is looked for only where the plasmon lies under 5 eV.", "At 633 nm, by axis, ε is 7.1 + 27i across c and 4.5 + 12i along c. Depending on the polarisation, it reflects 55% across c and 40% along c, a contrast of 15 points.", "The absorption of a small sphere of it in water has no strong, clear peak between 0.5 and 5 eV, but rises to 49 μm² per μm³ by 5 eV. The sphere's plasmon needs ε₁ near −3.5 and a small ε₂.", "From 4.36 eV to 5.02 eV, ε₁ is negative for one polarisation and positive for another, and that is the widest of several such stretches. But to count as hyperbolic it has to be larger in size than ε₂ in both, and no such range is 0.05 eV wide. Within that stretch it comes nearest at 4.64 eV, where ε is −1.1 + 9.3i across c and 4.4 + 12i along c."]}, "run_times": {"this_property": ["r²SCAN+rVV10 single point with independent-particle optics (5 atoms, 400 k-points, 63 empty bands): 7.4 min on 4 vCPUs (AMD EPYC)."]}}